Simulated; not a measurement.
{"material": "amorphous SiO₂/largely crystalline HfO₂ with an oxide layer of 75% Zr and 25% Gd", "family": "dipole layers between amorphous silica and largely crystalline hafnia", "design": {"dopant": "Gd", "codopant": "Zr", "share": 75}, "added_cations_1e14_per_cm2": {"Gd": 1.81, "Zr": 5.44}, "method": "Learned potentials made this structure. NEP89 quenched the two films, and PET-MAD relaxed them, and then, with every mass set to 25 u, melted the middle of the stack at 5000 K, held it at 3200 K for 4.5 ps, cooled it to 1400 K in 9 ps and then to 100 K, and relaxed it. r²SCAN in VASP at 420 eV (PAW, Γ point, dipole correction) then relaxed it for up to 12 steps, towards 0.12 eV/Å. Atoms tagged 0 stayed where the potentials put them, and those tagged 2 moved as one body. A threshold shift is the vacuum step of a blank, which is the same stack with a layer of HfO₂, less this stack's. The learned potential is poor for open 4f shells, so it melted Y in place of Gd, and only the DFT relaxation tells the two apart. There Gd is trivalent, with its 4f electrons held in the core, so their levels are left out of the gap. Our DFT code has no PAW file of Eu, Gd or Yb with 4f in the core, so VASP calculated these cells. The undoped ones are our DFT code's.", "check_against_measurements": "This method missed its check: for six elements, differences between mean shifts were 0.32 V off, where 0.25 was allowed and predicting no change gives 0.44. That supports a large change's direction, and not its size. The other quantities are unchecked. Measured with Gd alone, in other stacks: about −0.35 V from a cap of unknown dose, though +0.11 V without the gate's silicon overlayer (Caraveo-Frescas et al., Applied Physics Letters, 2012). No measured shift was compared for Zr.", "limits": "There is no silicon channel, gate metal or fixed charge, and the layer was put at the interface by hand. The potentials have no explicit long-range electrostatics. PET-MAD's energies favour large dipoles more than r²SCAN's do, so it probably exaggerates differences between layers. The slab's free faces can set its gap. The melt's height is fixed by an assumed volume for each oxide, which the added thickness mostly repeats.", "note": "This is one small glass. Its step scatters from glass to glass by 0.6 to 1.2 V, depending on the layer, so only the mean of many is a prediction. A state's shares are of its weight inside VASP's PAW spheres, and another division would give other shares.", "zero_of_the_shifts": "The blank only adds HfO₂ to HfO₂, which should shift nothing, yet its vacuum step lies 0.26 ± 0.05 V from that of the stack with no layer, for an unknown cause. So the zero of these shifts is unsure by about that much, and those from the blank were mostly more negative than the measured ones. This layer's mean shift is negative from the blank and positive from the stack with no layer, so the calculation doesn't show which way it moves a threshold.", "threshold_shift_of_all_cells_V": {"mean": -0.094, "standard_error": 0.072, "cells": 128, "mean_from_the_stack_with_no_layer": 0.171}, "r2SCAN": {"vacuum_step_hafnia_less_silica_eV": -1.335, "slab_gap_eV": 3.835, "highest_filled_state_shares": {"O": 0.94, "Si": 0.0, "Hf": 0.06, "Zr": 0.0, "Gd": 0.0}, "lowest_empty_state_shares": {"O": 0.15, "Si": 0.0, "Hf": 0.84, "Zr": 0.01, "Gd": 0.0}, "threshold_shift_V": 0.244, "largest_force_left_eV_per_angstrom": 0.165, "dopants": {"Gd": {"effective_coordination_number": 5.26, "oxygen_bond_angstrom": 2.297, "share_of_its_oxygens_on_Si": 0.18, "share_of_its_oxygens_on_Hf": 0.73}, "Zr": {"effective_coordination_number": 5.0, "oxygen_bond_angstrom": 2.065, "share_of_its_oxygens_on_Si": 0.2, "share_of_its_oxygens_on_Hf": 0.6}}, "Si_O_Si_bridges": 44, "oxygens_on_one_Si": 8, "O_O_bonds": 0}, "structure_from_the_learned_potentials": {"cell_angstrom": [10.5, 10.5, 30.0], "elements": "O O O Si O O Si Si O O O O O O Si O O Si Si O O O Si O O Si Si Si Si O O O Si Si O O O O O O O O O Si O Si O O O O O O Si Si Si O Si O Si O Si O O Si O Si Si O O O O O O O Hf Hf O O O Hf O O O Hf O Hf Hf O O O O Hf O Hf O O Hf O Hf O Hf O O Hf O Hf O O O O O O Hf O O O O Hf Hf Hf O O O O O Hf O Hf O O O Hf Hf Hf O O Hf O Hf O O O O O O Zr O O O Zr Zr O O Zr O Zr O O O Zr O O Gd Gd O O O", "tags": "01010100010011000111100111110000001010000111001100110011100000001111001121211112211112222111111121111222212212222111221122211112121121122122112111111111111111111111111", "positions_angstrom": [[1.491, 1.993, 9.098], [2.181, 4.301, 10.335], [9.067, 2.102, 5.592], [4.486, 9.292, 12.083], [9.126, 8.83, 7.75], [3.152, 5.538, 12.627], [10.117, 4.784, 8.474], [3.852, 3.66, 6.761], [1.049, 8.034, 7.816], [4.275, 8.675, 10.624], [8.272, 7.332, 5.749], [5.706, 0.946, 8.319], [7.378, 2.207, 10.005], [0.423, 10.088, 9.353], [5.2, 6.271, 7.376], [8.322, 10.027, 5.554], [3.523, 3.583, 8.321], [0.694, 0.983, 10.106], [2.193, 5.555, 11.322], [0.737, 5.274, 12.1], [0.704, 8.022, 12.294], [2.605, 4.09, 5.849], [10.39, 8.672, 8.752], [1.542, 0.838, 11.491], [9.032, 6.386, 12.006], [8.465, 2.197, 11.228], [7.492, 10.008, 11.707], [9.718, 4.959, 11.598], [1.323, 4.971, 6.223], [8.034, 4.657, 5.946], [4.728, 7.453, 6.37], [4.507, 6.543, 8.823], [7.152, 0.854, 9.07], [3.943, 8.838, 6.666], [2.464, 6.881, 10.335], [4.949, 4.838, 6.671], [9.893, 4.741, 10.02], [9.481, 3.463, 7.77], [6.614, 1.457, 5.873], [8.233, 0.871, 7.851], [0.058, 4.29, 5.484], [7.296, 10.101, 10.079], [2.732, 2.379, 13.389], [3.616, 7.738, 9.484], [1.112, 4.947, 7.851], [1.286, 8.006, 6.204], [9.817, 1.661, 10.551], [3.586, 2.255, 10.729], [4.82, 10.1, 6.239], [6.773, 6.34, 7.637], [1.092, 2.143, 17.779], [9.956, 7.771, 10.005], [9.26, 3.594, 6.153], [5.319, 1.043, 6.729], [2.712, 3.008, 9.57], [3.896, 8.322, 13.261], [2.943, 1.498, 12.029], [9.29, 6.03, 7.834], [9.034, 8.709, 6.125], [0.013, 8.662, 5.476], [8.076, 6.075, 6.753], [2.578, 8.879, 5.815], [1.52, 6.485, 5.726], [8.101, 0.973, 6.228], [6.108, 9.4, 12.308], [7.169, 10.253, 16.244], [9.756, 7.833, 11.613], [0.74, 4.895, 18.218], [3.565, 8.89, 8.245], [4.25, 2.17, 6.333], [3.913, 0.26, 12.36], [7.887, 1.024, 12.24], [6.888, 5.33, 23.818], [6.409, 4.52, 17.181], [4.175, 5.567, 23.918], [4.158, 5.209, 20.174], [2.776, 3.606, 16.117], [3.815, 7.19, 20.428], [4.601, 8.027, 16.405], [4.292, 1.664, 23.957], [8.199, 0.215, 23.96], [5.381, 3.419, 14.399], [1.72, 8.516, 17.988], [7.931, 7.638, 18.096], [4.53, 5.957, 15.076], [6.957, 7.257, 23.131], [1.393, 3.523, 22.348], [5.254, 7.28, 24.351], [10.473, 3.447, 23.937], [7.427, 8.864, 19.676], [5.883, 7.09, 18.748], [9.697, 1.64, 17.166], [1.987, 8.78, 15.453], [2.153, 8.584, 19.966], [8.375, 1.041, 21.559], [8.796, 4.942, 14.884], [9.55, 9.037, 23.753], [1.055, 6.999, 20.569], [10.136, 5.438, 19.857], [6.106, 4.212, 20.374], [9.217, 9.946, 20.154], [8.016, 8.015, 24.524], [8.302, 6.14, 21.987], [9.166, 5.067, 23.511], [5.683, 1.914, 22.524], [2.406, 3.527, 18.169], [2.706, 2.073, 22.876], [4.886, 5.354, 22.103], [3.226, 9.413, 21.722], [2.321, 4.979, 23.355], [2.97, 10.456, 24.117], [8.475, 8.97, 22.042], [6.377, 3.835, 22.369], [8.407, 9.196, 16.591], [6.415, 9.669, 14.944], [3.852, 2.528, 19.053], [10.249, 6.727, 23.997], [4.165, 8.894, 23.587], [5.414, 8.65, 20.071], [0.057, 8.7, 16.669], [4.623, 3.614, 24.432], [5.483, 10.474, 24.077], [8.01, 3.254, 23.416], [6.688, 2.182, 18.54], [8.392, 5.928, 19.04], [7.576, 3.885, 18.888], [7.862, 1.232, 16.006], [9.377, 1.759, 23.294], [9.12, 0.804, 18.808], [0.198, 0.309, 23.905], [2.431, 4.276, 20.566], [5.161, 1.057, 18.741], [6.819, 0.074, 22.452], [8.49, 6.88, 14.902], [3.523, 0.76, 16.7], [2.869, 7.307, 23.813], [1.679, 0.177, 22.384], [6.08, 10.232, 17.454], [1.285, 6.784, 22.606], [5.79, 8.728, 22.184], [0.415, 1.823, 21.855], [0.094, 5.091, 21.933], [0.827, 8.753, 22.72], [0.844, 10.02, 20.504], [1.312, 5.763, 15.005], [10.476, 4.721, 16.18], [9.194, 3.744, 20.071], [3.713, 5.27, 18.224], [10.188, 7.992, 14.678], [1.606, 7.445, 13.998], [3.322, 9.354, 16.968], [8.873, 3.548, 17.262], [6.959, 7.049, 16.26], [5.532, 7.918, 14.512], [8.715, 9.006, 12.027], [3.688, 4.282, 14.308], [6.981, 7.016, 13.644], [5.722, 0.174, 20.475], [8.816, 3.622, 12.002], [5.175, 6.075, 17.042], [9.561, 6.747, 16.779], [9.735, 8.54, 18.703], [1.879, 1.62, 15.482], [7.26, 3.373, 15.489], [3.888, 9.518, 19.005], [0.251, 0.149, 16.236], [0.059, 2.858, 15.449]]}, "structure_after_r2SCAN": {"cell_angstrom": [10.5, 10.5, 30.0], "elements": "O O O Si O O Si Si O O O O O O Si O O Si Si O O O Si O O Si Si Si Si O O O Si Si O O O O O O O O O Si O Si O O O O O O Si Si Si O Si O Si O Si O O Si O Si Si O O O O O O O Hf Hf O O O Hf O O O Hf O Hf Hf O O O O Hf O Hf O O Hf O Hf O Hf O O Hf O Hf O O O O O O Hf O O O O Hf Hf Hf O O O O O Hf O Hf O O O Hf Hf Hf O O Hf O Hf O O O O O O Zr O O O Zr Zr O O Zr O Zr O O O Zr O O Gd Gd O O O", "tags": "01010100010011000111100111110000001010000111001100110011100000001111001121211112211112222111111121111222212212222111221122211112121121122122112111111111111111111111111", "positions_angstrom": [[1.491, 1.993, 9.098], [2.266, 4.241, 10.399], [9.067, 2.102, 5.592], [4.543, 9.248, 12.074], [9.126, 8.83, 7.75], [3.13, 5.66, 12.625], [10.117, 4.784, 8.474], [3.852, 3.66, 6.761], [1.049, 8.034, 7.816], [4.239, 8.647, 10.628], [8.272, 7.332, 5.749], [5.706, 0.946, 8.319], [7.41, 2.202, 9.998], [0.413, 10.085, 9.356], [5.2, 6.271, 7.376], [8.322, 10.027, 5.554], [3.523, 3.583, 8.321], [0.72, 0.968, 10.113], [2.192, 5.551, 11.305], [0.764, 5.176, 12.102], [0.824, 7.954, 12.226], [2.605, 4.09, 5.849], [10.39, 8.672, 8.752], [1.633, 0.778, 11.451], [9.118, 6.384, 12.021], [8.479, 2.173, 11.236], [7.549, 9.974, 11.692], [9.738, 4.928, 11.607], [1.323, 4.971, 6.223], [8.034, 4.657, 5.946], [4.728, 7.453, 6.37], [4.507, 6.543, 8.823], [7.152, 0.854, 9.07], [3.943, 8.838, 6.666], [2.428, 6.839, 10.262], [4.949, 4.838, 6.671], [9.91, 4.733, 10.024], [9.481, 3.463, 7.77], [6.614, 1.457, 5.873], [8.233, 0.871, 7.851], [0.058, 4.29, 5.484], [7.335, 10.096, 10.066], [2.845, 2.405, 13.266], [3.596, 7.725, 9.471], [1.112, 4.947, 7.851], [1.286, 8.006, 6.204], [9.858, 1.637, 10.619], [3.668, 2.156, 10.629], [4.82, 10.1, 6.239], [6.773, 6.34, 7.637], [1.303, 2.038, 17.669], [9.97, 7.753, 9.992], [9.26, 3.594, 6.153], [5.319, 1.043, 6.729], [2.742, 2.973, 9.562], [3.995, 8.283, 13.266], [3.04, 1.452, 11.96], [9.29, 6.03, 7.834], [9.034, 8.709, 6.125], [0.013, 8.662, 5.476], [8.076, 6.075, 6.753], [2.578, 8.879, 5.815], [1.52, 6.485, 5.726], [8.101, 0.973, 6.228], [6.171, 9.315, 12.251], [7.372, 10.165, 16.149], [9.845, 7.825, 11.604], [0.926, 4.78, 18.109], [3.565, 8.89, 8.245], [4.25, 2.17, 6.333], [3.999, 0.227, 12.369], [7.881, 1.0, 12.237], [7.1, 5.171, 23.665], [6.599, 4.429, 17.052], [4.388, 5.408, 23.765], [4.36, 5.047, 20.044], [2.958, 3.516, 16.019], [4.028, 7.038, 20.278], [4.788, 7.954, 16.352], [4.504, 1.505, 23.805], [8.412, 0.056, 23.807], [5.484, 3.375, 14.308], [1.889, 8.446, 17.885], [8.121, 7.524, 17.976], [4.676, 5.915, 14.981], [7.169, 7.098, 22.979], [1.606, 3.364, 22.196], [5.466, 7.121, 24.198], [10.686, 3.288, 23.784], [7.621, 8.767, 19.535], [6.102, 6.979, 18.622], [9.899, 1.57, 17.08], [2.155, 8.738, 15.362], [2.367, 8.432, 19.836], [8.59, 0.874, 21.418], [8.976, 4.887, 14.76], [9.762, 8.878, 23.6], [1.261, 6.852, 20.428], [10.323, 5.319, 19.746], [6.309, 4.079, 20.239], [9.427, 9.794, 20.013], [8.228, 7.856, 24.372], [8.515, 5.981, 21.834], [9.378, 4.908, 23.359], [5.895, 1.755, 22.372], [2.608, 3.424, 18.054], [2.918, 1.914, 22.723], [5.098, 5.195, 21.95], [3.435, 9.253, 21.582], [2.534, 4.82, 23.202], [3.182, 10.297, 23.964], [8.687, 8.812, 21.89], [6.59, 3.676, 22.217], [8.592, 9.09, 16.498], [6.615, 9.596, 14.84], [4.102, 2.486, 18.936], [10.461, 6.568, 23.845], [4.377, 8.735, 23.434], [5.609, 8.529, 19.931], [0.232, 8.628, 16.562], [4.835, 3.455, 24.279], [5.696, 10.316, 23.925], [8.223, 3.095, 23.263], [6.914, 2.073, 18.445], [8.6, 5.819, 18.904], [7.769, 3.8, 18.752], [8.078, 1.133, 15.913], [9.589, 1.6, 23.142], [9.359, 0.662, 18.684], [0.41, 0.15, 23.752], [2.624, 4.133, 20.422], [5.377, 0.973, 18.632], [7.032, -0.085, 22.299], [8.66, 6.813, 14.781], [3.716, 0.701, 16.626], [3.081, 7.148, 23.66], [1.891, 0.018, 22.231], [6.272, 10.16, 17.35], [1.498, 6.626, 22.453], [6.002, 8.569, 22.032], [0.627, 1.671, 21.713], [0.305, 4.933, 21.792], [1.04, 8.594, 22.568], [1.058, 9.864, 20.377], [1.53, 5.712, 14.973], [10.644, 4.672, 16.091], [9.372, 3.633, 19.937], [3.893, 5.174, 18.106], [10.365, 7.912, 14.591], [1.813, 7.374, 13.912], [3.498, 9.285, 16.874], [9.057, 3.462, 17.149], [7.133, 6.968, 16.138], [5.7, 7.85, 14.452], [8.812, 9.018, 12.011], [3.789, 4.25, 14.246], [7.118, 6.933, 13.555], [5.914, 0.041, 20.344], [8.807, 3.608, 11.998], [5.354, 5.983, 16.942], [9.724, 6.657, 16.647], [9.925, 8.399, 18.582], [2.043, 1.502, 15.35], [7.439, 3.266, 15.332], [4.079, 9.396, 18.894], [0.394, 0.071, 16.123], [0.24, 2.795, 15.367]]}, "run_times": ["melt and quench of 2 cells with the learned potential PET-MAD, 64 runs (167 atoms): 2,199 to 8,080 s each on 4 vCPUs (AMD EPYC, Intel Xeon).", "r²SCAN relaxation in VASP, 128 runs (167 atoms): 835 to 5,429 s each on 16 vCPUs (AMD EPYC, Intel Xeon).", "HSE06 single point in VASP, 4 runs (167 atoms): 1,705 to 3,071 s each on 16 vCPUs (AMD EPYC, Intel Xeon)."]}